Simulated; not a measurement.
{"property": "segregation of a dopant, solute or vacancy to a planar fault", "host": "Ti", "host_structure": "hcp", "fault": "I2 stacking fault on (0 0 0 1)", "guest": "P on a site of Ti", "series": ["Guests on sites of Ti at the I2 stacking fault on (0 0 0 1) in hcp Ti"], "definition": "A segregation energy is that of the cell with the guest at a site, less that with it at the reference, 10.5 Å from the fault's middle. A negative one means that the fault binds the guest.", "method": "r²SCAN, with plane waves and PAW, in a fixed periodic cell of 120 sites, in which the faults lie 23 Å apart and the guest 10.2 Å from its images. The learned potential PET-MAD, which knows no charge, relaxed 15 starts, with the guest or its neighbours pushed off each site. r²SCAN relaxed every atom, from each ideal site, keeping each start's symmetry. The plane waves faded out smoothly about a cutoff of 360 eV, with Gaussian smearing of 0.2 eV, and energies are taken to zero width. It was relaxed on 3×3×1 k-points, and its energy is on 6×6×2. The DFT code's search for lower electronic states ran on each final structure, on the coarser mesh, and included magnetic ones. PBEsol and RPBE repeated the main sites as single points on r²SCAN's structures, at 330 and 330 eV. The structures were scaled by 0.989 for PBEsol and 1.011 for RPBE, which brings the pure host to that functional's own volume. There is no spin–orbit coupling, and no vibration or temperature. Neighbours are listed out to 3.51 Å, or to 1.22 times the nearest one's distance if that is more.", "known_errors": "No segregation energy has been checked directly. The changes that they imply in an intrinsic fault's energy missed their check against four measured alloys of Cu and Ag, with 5 to 10% of solute: all fell, as measured, but the median error was 75% (8 mJ/m²), and the three of Cu fell too far. Wider or longer cells, or denser k-meshes, moved the energies of ten substitutional solutes in nonmagnetic elemental metals by 0.005 eV (5%) on average, and at most by 0.02. Larger cells weren't tried in compounds. A search with three times the starts and no symmetry changed one of 13 cases drawn at random, none of them an interstitial, by over 0.01 eV. That was Ni in TiN, by 0.06, which can leave its site in several directions. A metal's expansion is an estimate, corrected by the finer mesh's stress and a guessed stiffness, and can differ by 0.05 Å from its relaxed structure's.", "segregation_energy_on_the_site_nearest_the_fault's_middle_eV": {"r2SCAN": -0.376, "PBEsol": -0.385, "RPBE": -0.344}, "agreement": "The methods agree on the sign. They span 0.041, or 11% of their mean size.", "sites": [{"height_ang": -1.17, "segregation_energy_eV": {"r2SCAN": -0.376, "PBEsol": -0.385, "RPBE": -0.344}, "r2SCAN": {"without_the_guest": {"stacking": "cubic", "neighbours_ang": "3 Ti at 2.888, 3 Ti at 2.895, 6 Ti at 2.936"}, "neighbours_ang": "3 Ti at 2.782, 3 Ti at 2.798, 4 Ti at 2.839, 2 Ti at 2.843", "move_off_the_site_ang": 0.02, "moment_muB": 0.0, "segregation_on_the_coarser_mesh_eV": -0.348}}, {"height_ang": -3.51, "segregation_energy_eV": {"r2SCAN": -0.197, "PBEsol": -0.149, "RPBE": -0.158}, "r2SCAN": {"without_the_guest": {"stacking": "hexagonal", "neighbours_ang": "3 Ti at 2.883, 3 Ti at 2.888, 6 Ti at 2.936"}, "neighbours_ang": "3 Ti at 2.771, 3 Ti at 2.792, 6 Ti at 2.880", "move_off_the_site_ang": 0.02, "segregation_on_the_coarser_mesh_eV": -0.187}}, {"height_ang": -5.84, "segregation_energy_eV": {"r2SCAN": -0.046}, "r2SCAN": {"without_the_guest": {"stacking": "hexagonal", "neighbours_ang": "3 Ti at 2.868, 3 Ti at 2.883, 6 Ti at 2.936"}, "neighbours_ang": "3 Ti at 2.775, 3 Ti at 2.781, 6 Ti at 2.852", "move_off_the_site_ang": 0.01, "segregation_on_the_coarser_mesh_eV": -0.045}}, {"height_ang": -8.16, "segregation_energy_eV": {"r2SCAN": 0.021}, "r2SCAN": {"without_the_guest": {"stacking": "hexagonal", "neighbours_ang": "3 Ti at 2.868, 3 Ti at 2.876, 6 Ti at 2.936"}, "neighbours_ang": "6 Ti at 2.775, 4 Ti at 2.847, 2 Ti at 2.851", "move_off_the_site_ang": 0.0, "segregation_on_the_coarser_mesh_eV": 0.025}}, {"height_ang": -10.48, "role": "the reference", "stands_at_eV": 0.0, "r2SCAN": {"without_the_guest": {"stacking": "hexagonal", "neighbours_ang": "3 Ti at 2.871, 3 Ti at 2.876, 6 Ti at 2.936"}, "neighbours_ang": "6 Ti at 2.777, 4 Ti at 2.847, 2 Ti at 2.851", "move_off_the_site_ang": 0.0}}], "change_in_the_fault's_energy_for_each_percent_of_those_sites_mJ_per_m2": {"about": "It's an estimate for dilute guests spread at random, with no segregation. One part sums the energies on the 6 atomic planes of Ti nearest the fault, and is uncertain by about 2.7, from the reference alone. The other is from the fault's own stress, as each per cent changes the lattice by −0.192%, taken as alike along all axes.", "r2SCAN": -28.1, "its_parts": {"from_the_sites": -26.6, "from_the_lattice": -1.5}}, "relaxation_volume_at_the_reference_from_the_cell's_pressure_r2SCAN_ang3": -10.0, "clean_fault_r2SCAN": {"energy_mJ_per_m2": 343, "expansion_along_the_normal_ang": 0.08, "volume_for_each_site_ang3": 17.38}, "perfect_crystal_r2SCAN": {"space_group": "P6_3/mmc (194)", "unstrained_cell_to_which_the_indices_refer": {"a_ang": 2.936, "b_ang": 2.936, "c_ang": 4.639, "alpha": 90.0, "beta": 90.0, "gamma": 120.0}, "bulk_modulus_at_fixed_shape_and_sites_GPa": 117}, "structures_r2SCAN": {"about": "The atoms are those nearest the guest, in Å from it, with z along the fault's normal.", "cell_ang": [[8.808, -5.085, 0.0], [0.0, 10.17, 0.0], [-1.468, -0.848, 23.278]], "at_a_height_of_-1.17_ang": ["P 0.000 0.000 0.000", "Ti 0.001 -1.642 2.244", "Ti -1.422 0.822 2.244", "Ti 1.426 0.823 2.245", "Ti 1.392 -0.806 -2.289", "Ti -0.002 1.608 -2.289", "Ti -1.396 -0.806 -2.290", "Ti 1.420 2.457 -0.037", "Ti 2.838 0.002 -0.037", "Ti -1.417 -2.460 -0.036", "Ti -2.839 0.002 -0.036", "Ti 1.418 -2.464 -0.037", "Ti -1.425 2.460 -0.037", "Ti -2.996 -1.730 2.361", "Ti 3.000 -1.730 2.361", "Ti 0.001 3.463 2.361", "Ti 2.996 1.730 -2.381", "Ti -0.002 -3.460 -2.381", "Ti -2.997 1.729 -2.381", "Ti -0.001 0.000 -4.672", "Ti 1.463 -0.843 4.624", "Ti 0.001 1.688 4.624", "Ti -1.459 -0.843 4.627", "Ti -1.482 -4.198 2.308", "Ti 1.487 -4.196 2.309", "Ti -4.376 0.815 2.308", "Ti -2.891 3.386 2.309", "Ti 4.372 -0.858 -2.347", "Ti 1.443 4.215 -2.347", "Ti 2.928 -3.360 -2.348"], "at_the_reference": ["P 0.000 0.000 0.000", "Ti 1.396 -0.806 -2.261", "Ti 0.000 1.612 -2.261", "Ti -1.396 -0.806 -2.262", "Ti 1.396 -0.807 2.261", "Ti -0.001 1.613 2.261", "Ti -1.398 -0.807 2.263", "Ti -1.392 -2.481 -0.002", "Ti -2.845 0.035 -0.002", "Ti 1.455 2.449 -0.002", "Ti 2.848 0.035 -0.002", "Ti 1.396 -2.485 -0.003", "Ti -1.454 2.452 -0.003", "Ti 0.000 -3.458 -2.332", "Ti -2.994 1.729 -2.332", "Ti 2.996 1.730 -2.333", "Ti 0.000 -3.460 2.332", "Ti -2.996 1.730 2.332", "Ti 2.997 1.730 2.334", "Ti 0.001 0.001 4.624", "Ti 0.002 0.001 -4.633", "Ti -4.358 -0.834 2.295", "Ti -2.901 -3.357 2.295", "Ti 2.899 -3.357 -2.297", "Ti 4.357 -0.832 -2.295", "Ti -1.458 4.189 -2.297", "Ti 1.458 4.190 -2.295", "Ti 2.901 -3.357 2.298", "Ti -1.457 4.191 2.298", "Ti -0.001 5.069 -0.004"]}, "run_times": ["r²SCAN relaxation of the perfect crystal, in the DFT code (2 atoms): 17 s on 8 vCPUs (AMD EPYC).", "r²SCAN relaxation of a fault, with single points of it and of the perfect crystal, in the DFT code (10 atoms): 127 s on 16 vCPUs (AMD EPYC).", "a search of a guest's sites and forms on the learned potential PET-MAD (120 atoms): 37 s on 16 vCPUs (AMD EPYC).", "r²SCAN runs of the wide cell without a guest, in the DFT code, 2 runs (120 atoms): 145 to 194 s each on 16 vCPUs (AMD EPYC, AMD EPYC 9755).", "r²SCAN relaxation and single point of a guest at one site, in the DFT code, 5 runs (120 atoms): 669 to 3,161 s each on 32 vCPUs (AMD EPYC, Intel Xeon).", "PBEsol search for the perfect crystal's volume, in the DFT code (2 atoms): 5 s on 8 vCPUs (AMD EPYC).", "PBEsol single points on r²SCAN's structures, in the DFT code, 3 runs (120 atoms): 484 to 1,238 s each on 16 vCPUs (AMD EPYC, Intel Xeon).", "RPBE search for the perfect crystal's volume, in the DFT code (2 atoms): 7 s on 8 vCPUs (AMD EPYC).", "RPBE single points on r²SCAN's structures, in the DFT code, 3 runs (120 atoms): 759 to 1,480 s each on 16 vCPUs (Intel Xeon, Intel Xeon 6975P-C)."]}